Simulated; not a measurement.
{"film": "amorphous In–Ga–Zn oxide (In:Ga:Zn = 1:3:2)", "defect": "an added H₂ molecule", "series": "H₂ molecules in amorphous In–Ga–Zn oxide (In:Ga:Zn = 1:3:2), from site to site", "method": "Plane-wave PAW DFT in our DFT code, at the one k-point (¼, ¼, ¼) and at the film's own fixed lattice. r²SCAN found the structures, with the middle of a smooth cutoff at 330 eV in the searches and then at 540 eV. HSE06, DD-PBE0 and HISS are single points at those structures, at 510 eV. DD-PBE0 has 1/ε∞ = 0.294 of exact exchange, by the film's calculated ε∞, and HISS is a double range-separated hybrid. An even number of electrons was relaxed without spin, and then tested for a lower magnetic state in r²SCAN, but in the hybrids only at saddles with a narrow gap. \"HSE06, relaxed\" is no single point, but has each structure converged again in HSE06. At each charge DFT relaxed starting structures about the site, and for a full shell that stayed there a learned potential proposed more. The lowest form at the site was taken, which needn't be the lowest in the cell. Where hops were searched, it then settled, step by step, into any lower minimum that it reaches with its electrons kept, either over less than 0.2 eV or, if that minimum is no hop away, by a way no higher than its lowest hop. Values are for the settled form unless they say otherwise. Only intact H₂ was searched, and a split pair may lie lower. Its turning is treated as a harmonic vibration, which is crude in a wide void. A formation energy has the Fermi level at the conduction edge, counts O from ½O₂ and H from ½H₂ at rest, and has Kumagai and Oba's correction for a charge's images. A level (q/q′) is the Fermi level at which those charges tie. Levels are counted from the same method's conduction edge in the perfect cell, with its atoms at rest, so a negative one is in the gap and a positive one in the band. That edge is at Γ, from a 2×2×2 mesh. Electrons that spread over more than a quarter of the atoms are the band's, and give no value. Atoms' shares and charges, lengths and harmonic wavenumbers are r²SCAN's. A free energy adds the ideal gas and three modes for each atom that comes or goes, and no other change in the film's vibrations or edges. To see whether the glass itself had relaxed, each full shell's form was undone, with any missing O put back in the best of up to 25 holes. A form one hop away wasn't, and may include such a gain. It's the end of one of the lowest few hops, and others may end lower. In, Ga and Zn count as bonded to O within 2.65, 2.35 and 2.5 Å, and to H within 2.45, 2.2 and 2.25. A bond to O is broken or made if it passes that by 0.15 Å on both sides. Coordinates are in Å from the O, the vacant site, the H or the middle of two H.", "film's_making": "The film is modelled by 8 cubic, periodic and stoichiometric cells of 168 atoms, with no surface and no hydrogen of their own. A learned potential cooled each from a melt, at 10 K/ps from 1,900 to 700 K, at no pressure. r²SCAN relaxed the cells to zero pressure, though a cube keeps a shear stress of about 1 GPa, and aged them: it put a vacancy (neutral, and +2) or a proton at each O, or a hydride beside each metal atom, relaxed, undid that and relaxed again, and kept any form that was over 0.04 eV lower with no O–O or metal–metal bond. A wider search can still find lower ones. A sputtered or ALD film isn't made so, and its structure may differ.", "known_errors": "At 34 sites r²SCAN's search was repeated with twice the effort and another seed. Of their 60 forms, 49 kept their energy within 0.05 eV. Seven came out lower, by up to 0.4 eV (about 30% of r²SCAN's gap), and four higher, by up to 0.75. Forms in five compositions were relaxed again in cells eight times as large, in r²SCAN at the lower cutoff and with no new search. Some bare vacancies then gave their electrons to the band, and fell by 0.4 to 1.5 eV (30% of r²SCAN's gap or more), so the small cell can hold forms that a film wouldn't. They were all three neutral ones whose filled level lay within 0.3 eV of the conduction edge, three of 13 from there to 0.7, and seven of nine at +1 within 0.6, but none of 13 deeper forms. With electrons kept at the defect, 39 levels moved by 0.05 eV (root mean square; 4% of that gap), and 81 formation energies by 0.06, but 20 others, in which more than five atoms move over 0.5 Å, by 0.18 (15%). At the same structures, 16 r²SCAN levels differed in VASP by 0.04 eV, and 40 formation energies by 0.07 (root mean squares; 3 and 5% of the gap). From each method's conduction edge, 29 levels lay on average 0.57 eV higher in r²SCAN than in the RPA with G₀W₀'s edge, and 0.40 higher in HSE06 (19 and 14% of G₀W₀'s gap). DD-PBE0's and HISS's differed from the RPA's by 2 and 5% of it (root mean squares), though their gaps are 17% wider.", "lab_check": "We found no measured energy of H₂ in such a film, so that is unchecked. In crystalline ZnO, r²SCAN's harmonic H–H stretch was 1.4% under the one that measured lines imply.", "cell": {"atoms": "In12 Ga36 Zn24 O96", "side_Å": 12.89, "film's_density_g/cm³": 5.48}, "site": "cell 5, site 132, an O that was chosen beside its cell's widest void", "cell's_gap_eV": {"r²SCAN": 1.63, "HSE06": 2.81, "DD-PBE0": 3.96, "HISS": 3.77, "HSE06, relaxed": 2.85}, "charges": [{"charge": "0", "starting_structures": "33, of which 2 went to another place or bonding", "hydrogen_is": "H₂", "hydrogen": [{"nearest_O_Å": 2.262, "other_H_Å": 0.747, "Bader_charge_e": 0.0}, {"nearest_O_Å": 2.507, "other_H_Å": 0.747, "Bader_charge_e": -0.02}], "from_the_chosen_site_Å": 2.5, "film's_change": {"furthest_move": "O by 1.50 Å", "move_over_0.5_Å": "2 O, 1 Ga and 1 In", "bonds_broken": "1 In–O and 1 Ga–O", "bonds_made": "1 In–O and 3 Ga–O"}, "atoms_within_3.5_Å_xyz": "H -0.19 0.07 0.32; H 0.19 -0.07 -0.32; O -0.90 -0.05 2.46; Zn -1.86 -1.44 1.41; O 0.57 1.50 -2.23; O 2.66 0.79 -0.22; Ga -1.88 -0.80 -1.98; O -2.68 -1.09 -0.33; O -0.22 -1.31 -2.63; O -0.68 2.91 -0.06; O 2.07 -2.31 -0.73; O -0.33 -2.55 1.91; Ga -1.03 2.43 -1.87; Ga 2.21 1.94 -1.57; O -1.99 0.95 -2.58; Zn 1.08 -3.15 0.76; Ga 0.53 -1.30 3.12; Ga 1.38 -2.15 -2.35", "H's_wavenumbers_cm⁻¹": [4308, 512, 415, 369, 314, 235], "formation_energy_eV": {"r²SCAN": 0.01, "HSE06": 0.15, "DD-PBE0": 0.15, "HISS": 0.15, "HSE06, relaxed": 0.15}, "to_add_for_a_free_energy_eV": {"for its H, against 0.05 bar of H₂": {"100 °C": 0.57}}}], "note_on_the_runs": "A run of rough relaxations has up to four, with the time of all and the steps of the longest.", "run_times": ["rough r²SCAN relaxations of a search, in our DFT code, 12 runs (168 to 170 atoms): 58 to 488 s each on 8 vCPUs (AMD EPYC).", "relaxations with a learned potential, and not DFT (170 atoms): 4 s on one shared H100.", "r²SCAN relaxation and single point, in our DFT code, 3 runs (168 to 170 atoms): 201 to 253 s each on 8 vCPUs (AMD EPYC).", "single points in HSE06, DD-PBE0, HISS, with the search for lower states, in our DFT code, 2 runs (168 to 170 atoms): 41 to 50 s each on one H200.", "HSE06 relaxation and single point, in our DFT code, 2 runs (168 to 170 atoms): 22 to 25 s each on one H200.", "r²SCAN force constants by finite differences, in our DFT code (170 atoms): 401 s on 8 vCPUs (AMD EPYC).", "the molecule H₂ in each method, in our DFT code (2 atoms): 68 s on one H200.", "single points in r²SCAN, HSE06, DD-PBE0, HISS, with the search for lower states, in our DFT code (168 atoms): 118 s on one H200.", "single points in HSE06, with the search for lower states, in our DFT code (168 atoms): 45 s on one H100."]}